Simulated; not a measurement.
{"formula": "Ba2NiF6", "space_group": "I4/mmm", "property": "surface energy and band edges", "of": {"face": "(1 0 3)", "termination": "half a plane of F, with F at 0.45 Å and F at 0.81 Å beneath it as cut"}, "method": {"name": "r²SCAN+U (U = 2.4 eV on Ni) on a slab, with HSE06 for the band edges that are marked so", "program": "dft", "known_error": "Magnets with a gap are untested, and on ten faces of other crystals ionisation energies were on average 0.8 eV too low in r²SCAN and 0.4 eV off in HSE06, and up to 1.7 and 1.1 too low. No slab in those tests had a U."}, "notes": ["The slab was started in the crystal's magnetic order, and no other was tried at the face.", "The band edges are the crystal's own, and leave out the face's states in the gap.", "The moments are sizes, for each element's outermost atoms, however deep those lie. Each is within a sphere whose radius is about 0.4 of its atom's shortest bond, so a change in that bond at the face changes the value by that alone.", "The cut leaves half of one plane on each side, and a face that ends in a whole plane can have very different values.", "The cut breaks 24.2 Ba–F (2.60 to 3.17 Å) and 2.4 Ni–F (2.04 Å) bonds per nm², for the two new faces together.", "With a U, the d or f electrons at a face may have several states, and no other was sought.", "The slab is bare and stoichiometric. A learned potential (PET-OMat) chose its cut and starting positions, from which r²SCAN+U relaxed it, with its middle held. A reconstruction may have been missed.", "The remaining notes are on the crystal's structure and ground state.", "A real form can lie above another if it is made at high pressure or temperature. DFT can also misrank two forms, as r²SCAN puts rutile above anatase, and hcp Co above bcc.", "In our tests on five chlorides and bromides, the gap in r²SCAN with a U was up to 1.5 eV too narrow. We have tested no fluoride, whose gap may be several eV too narrow.", "r²SCAN+U can choose the wrong magnetic order, or give one to a crystal that really has none."], "caution": "Some of these results are doubtful; see the notes after them.", "structure": {"cell": {"a": 4.075, "c": 16.151}, "sites": [["Ba", "4e", 0, 0, 0.3499], ["Ni", "2a", 0, 0, 0], ["F", "4c", 0, 0.5, 0], ["F", "4d", 0, 0.5, 0.25], ["F", "4e", 0, 0, 0.1201]], "relaxed_in": "r²SCAN+U (U = 2.4 eV on Ni)", "starting_structure": "a calculated one from the Materials Project", "slab": {"atoms": 108, "thickness_A": 19.5, "surface_cell": {"a": 8.15, "b": 10.33, "gamma": 78.6}}}, "values": {"surface_energy_J_per_m2": 0.52, "ionisation_energy_eV": 7.47, "electron_affinity_eV": 2.45, "ionisation_energy_hse06_eV": 8.14, "electron_affinity_hse06_eV": 1.93, "gap_at_face_eV": 4.15, "filled_surface_states_above_valence_top_eV": 0.36, "empty_surface_states_below_conduction_bottom_eV": 0.52, "tensile_surface_stress_averaged_over_directions_N_per_m": 0.3, "outer_atoms_move_out_from_slab_middle_A": {"F": -0.38}, "moment_within_spheres_of_topmost_atoms_μB": {"Ni": 1.71}, "their_moment_within_spheres_in_the_crystal_μB": {"Ni": 1.72}}, "ground_state": {"method": "r²SCAN+U", "program": "dft", "energy_above_hull_meV_per_atom": 6, "magnetic_order": "antiferromagnetic"}, "notes_on_the_results": {"notes": ["Relaxing moves F atoms by up to 1.9 Å, so the values are of a face that has rearranged, and may no longer end as it was cut.", "Relaxed in a learned potential, the crystal itself gains a little by distorting, which may have lowered this surface energy by up to 0.04 J/m².", "The remaining notes are on the crystal's structure and ground state.", "The crystal lies 6 meV per atom above another structure of this formula, one from our own calculations in space group P-3m1."]}, "run_times": {"this_property": ["The learned potential PET-OMat, first guess at the structure, which DFT may not use (18 atoms): 12 s on 4 vCPUs (AMD EPYC).", "The learned potential PET-OMat, screening and relaxations of candidate slabs, 4 runs: from 1.7 min (at most 96 atoms, 1 face) to 5.7 min (at most 96 atoms, 8 faces) on 16 vCPUs (AMD EPYC), summing to 16 min.", "r²SCAN+U relaxation in a fixed cell, 8 runs (spin-polarised, cell with vacuum): from 30 s (54 atoms, 9 k-points, 3 steps) to 3.2 min (108 atoms, 4 k-points, 7 steps) on 16 vCPUs (AMD EPYC), summing to 9.3 min.", "r²SCAN+U single point, 13 runs (spin-polarised, cell with vacuum): from 18 s (36 atoms, 9 k-points) to 2.8 min (108 atoms, 6 k-points) on 16 vCPUs (AMD EPYC), summing to 13 min.", "r²SCAN+U single point, 4 runs (spin-polarised): from 27 s (18 atoms, 63 k-points) to 42 s (36 atoms, 9 k-points, cell with vacuum) on 4 vCPUs (AMD EPYC), summing to 2.3 min.", "r²SCAN+U single point with band energies, 4 runs (spin-polarised, cell with vacuum): from 1.7 min (54 atoms, 16 k-points, bands at 28 k-points) to 5.0 min (108 atoms, 6 k-points, bands at 17 k-points) on 16 vCPUs, summing to 13 min.", "r²SCAN+U single point with band energies, 2 runs (18 atoms, bands at 1 k-point, spin-polarised): 15 s (24 k-points) and 20 s (36 k-points) on 4 vCPUs (AMD EPYC).", "HSE06 single point with band energies (18 atoms, 24 k-points, bands at 3 k-points, spin-polarised): 31 s on 16 vCPUs (AMD EPYC).", "HSE06 single point, 4 runs (spin-polarised, cell with vacuum): from 1.9 min (36 atoms, 9 k-points) to 5.8 min (72 atoms, 4 k-points) on 16 vCPUs (AMD EPYC), summing to 14 min.", "Together these used 17 vCPU-hours.", "These runs were for 4 cuts of its faces together."]}}